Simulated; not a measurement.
{"formula": "C14H15N3O", "space_group": "P2_1", "property": "orbital make-up of the electronic states", "method": {"name": "r²SCAN+rVV10, with Löwdin's projections of the states", "program": "our DFT code", "known_error": "In our tests on 61 crystals, our DFT code and VASP agreed within 0.05 eV on a centre and 1 point on a share nine times in ten, but another choice of orbitals often changes a share by 10 to 60% of itself, and typically moves a centre by 0.1 eV, or by 0.3 for an early metal's d and 0.7 for a metal's p."}, "notes": ["Our DFT code projects the states on free atoms' orbitals, made orthogonal by Löwdin's method, and our own script averages over energy, so counts and shares are approximate.", "A shell's centre is the mean energy of the middle 80% of its filled states, over all its element's atoms, and its marks are the means around their 10% and 90% points. Its count includes its share of the bonds, so a formally empty shell has one too.", "What a shell has below the lowest energy that is counted, as in the 2s bands of N, O and F, is left out, so its count can be short.", "Energies are from the valence-band top, and states are counted down to −12 eV. A shell may have gaps between its marks, so its centre is a mean and needn't be a level. Weight in a distant band can pull a mark far out, and the centre too.", "The shares of the highest filled and the lowest empty state are means over any states that are degenerate with them. Those within 0.3 eV can differ, since a flatter band nearby can outweigh that state.", "The rest of the states lies in shells that aren't named, such as most elements' outer s, or in no orbital, as between the atoms.", "The remaining notes are on the crystal's structure and ground state.", "In a crystal of molecules, the gap in r²SCAN+rVV10 was typically 35 to 45% narrower than by G₀W₀ in our tests."], "structure": {"cell": {"a": 4.554, "b": 23.707, "c": 5.616, "beta": 106.26}, "sites": [["C", "2a", -0.0057, 0, 0.4592], ["C", "2a", 0.1432, 0.2615, 0.6421], ["C", "2a", 0.1654, 0.9346, 0.8122], ["C", "2a", 0.1956, 0.2338, 0.8686], ["C", "2a", 0.2333, 0.5472, 0.5711], ["C", "2a", 0.2382, 0.582, 0.3721], ["C", "2a", 0.309, 0.3097, 0.6221], ["C", "2a", 0.2945, 0.8831, 0.2025], ["C", "2a", 0.3258, 0.128, 0.3616], ["C", "2a", 0.4523, 0.5563, 0.7965], ["C", "2a", 0.4144, 0.2548, 0.0742], ["C", "2a", 0.4209, 0.8032, 0.9458], ["C", "2a", 0.4627, 0.6232, 0.4063], ["C", "2a", 0.4708, 0.8309, 0.1717], ["H", "2a", 0.0272, 0.7455, 0.5197], ["H", "2a", 0.0209, 0.4814, 0.7224], ["H", "2a", 0.0675, 0.5775, 0.1936], ["H", "2a", 0.0685, 0.1959, 0.8842], ["H", "2a", 0.1518, 0.4029, 0.0291], ["H", "2a", 0.17, 0.8746, 0.3391], ["H", "2a", 0.2272, 0.0158, 0.5353], ["H", "2a", 0.1426, 0.159, 0.3304], ["H", "2a", 0.2761, 0.4563, 0.3457], ["H", "2a", 0.2693, 0.3309, 0.4443], ["H", "2a", 0.2512, 0.8195, 0.7847], ["H", "2a", 0.4539, 0.5299, 0.9555], ["H", "2a", 0.4775, 0.6507, 0.256], ["H", "2a", 0.4582, 0.9168, 0.279], ["H", "2a", 0.456, 0.2339, 0.252], ["O", "2a", 0.4416, 0.9405, 0.8255], ["N", "2a", 0.0626, 0.4581, 0.3697], ["N", "2a", 0.0741, 0.9029, -0.02], ["N", "2a", 0.3302, 0.0958, 0.1681]], "relaxed_in": "r²SCAN+rVV10", "starting_structure": "a measured one from the Crystallography Open Database"}, "values": {"filled_shells": {"C 2p": {"electrons_per_atom": 2.8, "centre_eV": -4.65, "lower_mark_eV": -9.2, "upper_mark_eV": -0.8}, "H 1s": {"electrons_per_atom": 0.7, "centre_eV": -5.68, "lower_mark_eV": -9.9, "upper_mark_eV": -2.4}, "O 2p": {"electrons_per_atom": 4.7, "centre_eV": -2.85, "lower_mark_eV": -6.8, "upper_mark_eV": -0.9}, "N 2p": {"electrons_per_atom": 3.7, "centre_eV": -4.33, "lower_mark_eV": -9.5, "upper_mark_eV": -0.3}}, "shares_within_0.3_eV_of_the_valence_band_top_percent": {"N 2p": 51, "C 2p": 38, "H 1s": 6, "O 2p": 2, "the rest": 3}, "shares_within_0.3_eV_of_the_conduction_band_bottom_percent": {"C 2p": 68, "N 2p": 24, "H 1s": 1, "the rest": 7}, "shares_of_the_highest_filled_state_percent": {"N 2p": 77, "C 2p": 13, "H 1s": 7, "the rest": 3}, "shares_of_the_lowest_empty_state_percent": {"C 2p": 68, "N 2p": 24, "H 1s": 1, "the rest": 7}}, "ground_state": {"method": "r²SCAN+rVV10", "program": "our DFT code", "energy_above_hull_meV_per_atom": 157, "magnetic_order": "none"}, "run_times": {"this_property": ["Our DFT code, r²SCAN+rVV10 single point with density of states (66 atoms, 90 k-points, 429-point k-mesh for the density of states): 4.1 min on 16 vCPUs (AMD EPYC)."]}}